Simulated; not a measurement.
{"formula": "Y6TeS12", "space_group": "R-3", "property": "electric field gradients and quadrupole couplings", "method": {"name": "r²SCAN", "program": "dft", "known_error": "In our tests on 74 crystals, 83 quadrupole couplings of various elements lay typically 10% from the measured ones, and within 25% four times in five, though small ones can be far off."}, "notes": ["The gradients are for atoms at rest. Vzz is the tensor's principal value of largest size. A coupling is the size of eQVzz/h, for the isotope's tabulated quadrupole moment Q (Stone, IAEA, INDC(NDS)-0833, 2021). A site's number counts its element's sites in the structure's order.", "Spin–orbit coupling is left out, which can move the gradients at and beside Te. In our tests it moved some heavy elements' by next to nothing, and Bi's in Bi₂Se₃ by over half."], "caution": "Some of these results are doubtful; see the notes after them.", "structure": {"cell": {"a": 11.758, "c": 11.38}, "sites": [["Y", "18f", 0.0431, 0.2667, 0.6336], ["Te", "3a", 0, 0, 0], ["S", "18f", 0.0308, 0.2184, 0.3966], ["S", "18f", 0.0704, 0.2098, 0.8836]], "relaxed_in": "r²SCAN", "starting_structure": "a calculated one from the Alexandria database"}, "values": {"sites": {"Y": {"Vzz_1e21_V_per_m2": -7.17, "asymmetry": 0.47}, "Te": {"Vzz_1e21_V_per_m2": -2.52, "asymmetry": 0.0}, "S1": {"Vzz_1e21_V_per_m2": -2.13, "asymmetry": 0.99, "isotope": "33S", "quadrupole_coupling_size_MHz": 3.57, "highest_NQR_line_MHz": 2.06}, "S2": {"Vzz_1e21_V_per_m2": 18.1, "asymmetry": 0.12, "Vzz_axis": "towards a neighbouring Te", "isotope": "33S", "quadrupole_coupling_size_MHz": 30.4, "highest_NQR_line_MHz": 15.2}}}, "ground_state": {"method": "r²SCAN", "program": "dft", "energy_above_hull_meV_per_atom": 85, "magnetic_order": "none"}, "notes_on_the_results": {"notes": ["By Löwdin's projections, S1's p orbital along the axis of Vzz holds 1.62 electrons, and the two across it 1.60 each on average; S2's p orbital along the axis of Vzz holds 1.25 electrons, and the two across it 1.71 each on average. These counts move charge from anions to cations, so they compare only between sites with like neighbours, and to about 0.03 electron. In our tests such counts followed large changes of a gradient, but not always those of about 10%.", "At Y and Te, a coarser mesh of k-points may change the gradient by up to a quarter, or by 0.04 × 10²¹ V/m² where it is small.", "Where the asymmetry is near 1, Vzz's sign and axis say little.", "The remaining notes are on the crystal's structure and ground state.", "The ground state's Fermi level lies about 1.6 eV below a gap of about 0.8 eV, with 2 holes between them for every 19 atoms."]}, "run_times": {"this_property": ["r²SCAN single point with electric field gradients, 2 runs (19 atoms): 13 s (250 k-points) and 25 s (8×8×8 k-mesh) on 16 vCPUs (AMD EPYC).", "r²SCAN single point (19 atoms, 250 k-points): 22 s on 16 vCPUs (AMD EPYC).", "Together these used 16 vCPU-minutes."]}}